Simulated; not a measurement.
{"formula": "SrCd2Sb2", "space_group": "P-3m1", "property": "relaxed structure and ground state", "method": {"name": "r²SCAN+rVV10", "program": "dft", "spin_orbit_shift_from": {"band gap": "r²SCAN+rVV10+SOC", "formation energy": "r²SCAN+rVV10+SOC"}, "in_general": "The crystal is relaxed with density functional theory in a plane-wave PAW code, using r²SCAN+rVV10, with spin. That is r²SCAN, a meta-GGA functional, with the nonlocal rVV10 term for dispersion forces. DFT starts from a learned potential's guess (PET-MAD or PET-OMat) where that lies near the starting structure, and from the starting structure too where the guess goes far. A few collinear magnetic orders are tried wherever a moment survives, and the relaxation keeps the starting symmetry unless such an order lowers it. All this is at 0 K, for perfectly ordered crystals, without zero-point energy, spin–orbit coupling or a Hubbard U."}, "structure": {"cell": {"a": 4.723, "c": 7.816}, "sites": [["Sr", "1a", 0, 0, 0], ["Cd", "2d", "1/3", "2/3", 0.3691], ["Sb", "2d", "1/3", "2/3", 0.7496]], "relaxed_in": "r²SCAN+rVV10", "starting_structure": "a measured one from the Crystallography Open Database", "before_relaxation": {"space_group": "P-3m1", "cell": {"a": 4.709, "c": 7.822}, "sites": [["Sr", "1a", 0, 0, 0], ["Cd", "2d", "1/3", "2/3", 0.3692], ["Sb", "2d", "1/3", "2/3", 0.7492]]}}, "values": {"volume_Å3_per_atom": 30.21, "density_g_per_cm3": 6.11, "formation_energy_eV_per_atom": -0.637, "cohesive_energy_eV_per_atom": 2.68, "band_gap_eV": 0.38, "least_direct_gap_eV": 0.43, "formation_energy_with_spin_orbit_eV_per_atom": -0.637, "band_gap_with_spin_orbit_eV": 0.16, "magnetic_order": "none"}, "measured": ["Measured at an unlisted temperature: a = 4.709 Å and c = 7.822 Å (Zeitschrift für Naturforschung B 33, 382, 1978; COD 7221362). The relaxed volume is 0.5% larger. In the measured cell, the relaxed fractional coordinates put every atom within 0.01 Å of its measured place."], "notes_on_the_results": {"notes": ["Relaxed SrCd₂Sb₂: space group P-3m1, 5 atoms in the primitive cell, 30.21 Å³ per atom, 6.11 g/cm³", "Neighbours: Sr has 6 Sb at 3.36 Å [octahedron]. Cd has 4 Sb (3 at 2.88 and 1 at 2.97 Å) and 3 Cd at 3.41 Å. Sb has 4 Cd (3 at 2.88 and 1 at 2.97 Å) and 3 Sr at 3.36 Å. The shortest Sr–Cd distance is 3.97 Å.", "Formation energy: −0.637 eV per atom, from fcc Sr (space group Fm-3m, ferromagnetic in r²SCAN+rVV10, unlike the real metal; the moments lower it by about 8 meV per atom), hcp Cd (space group P6_3/mmc) and rhombohedral Sb (space group R-3m).", "Magnetism: no moments survive from a start with parallel spins.", "Band gap (r²SCAN+rVV10): 0.38 eV, indirect, from Γ to a point near k = (0, 0, 0.18). At their nearest, the two edges' k-points lie 0.15 Å⁻¹ apart. The least direct gap is 0.43 eV, at a point near k = (0.01, 0, 0.07). Here k is in the reciprocal axes of the conventional cell.", "Band gap in r²SCAN+rVV10, with spin–orbit coupling: 0.16 eV, against 0.38 eV without it. With it the least direct gap is 0.24 eV. The gaps alone don't show whether the coupling has inverted the bands.", "In r²SCAN+rVV10 the coupling hardly changes the formation energy."]}, "run_times": {"this_calculation": ["r²SCAN+rVV10 single point, 5 runs (5 atoms): from 5 s (108 k-points, light settings) to 13 s (288 k-points) on 4 vCPUs (AMD EPYC), summing to 43 s.", "r²SCAN+rVV10 relaxation (5 atoms, 144 k-points, 5 steps): 9 s on 4 vCPUs (AMD EPYC).", "r²SCAN+rVV10 single point with band energies, 5 runs (5 atoms, 196 k-points): from 6 s (bands at 14 k-points) to 11 s (bands at 18 k-points) on 4 vCPUs (AMD EPYC), summing to 40 s.", "r²SCAN+rVV10+SOC single point with band energies (5 atoms, 108 k-points, bands at 10 k-points): 14 s on 4 vCPUs (AMD EPYC).", "r²SCAN+rVV10+SOC single point with band energies (5 atoms, 108 k-points, with a search for the band edges over many further k-points): 13 s on 16 vCPUs (AMD EPYC).", "Together these used 11 vCPU-minutes."]}}